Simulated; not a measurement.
{"material": "amorphous In₃₈Ga₃₆Zn₂₆ oxide", "family": "amorphous oxide semiconductors", "design": {"base": "In", "second": "Zn", "second_percent": 26, "third": "Ga", "third_percent": 36, "fourth": null, "fourth_percent": 0}, "nominal_atomic_percent": {"Ga": 15.19, "In": 16.03, "O": 57.81, "Zn": 10.97}, "method": "One cell of this glass, which learned potentials quenched from the melt and DFT then relaxed. One cell's values scatter about the glass's. Springs kept the hot anions from pairing. So fast a quench leaves more disorder than a real glass has, and the composition may really crystallise or unmix. VASP then calculated the cells in r²SCAN+rVV10 at one k-point, without spin. A cell counts as relaxed if no force is over 0.15 eV/Å. A learned potential proposes how the ions follow a strain or a field, and directions in which it slides are pinned. That can leave one cell's modulus a fifth too high. The moduli are Voigt's averages, an upper bound. Neighbours are counted within 1.32 times the cation's usual distance to its three nearest anions, and their means are over the cations. The mean bond length averages each kind of bond's median. The formation energy is from the elements' crystals and molecules, whose runs had their own cutoff and k-meshes, with no correction. The electrons' responses are plain r²SCAN's. The spectrum is of independent electrons on a finer mesh, with the empty bands raised by HSE06's shift. Tauc's line is fitted where α is 30,000 to 200,000 per cm, and no gap is given where it ends well below the cells' lowest transitions. The index is at 633 nm, from ε∞ in a finite field, with that spectrum's dispersion.", "check_against_measurements": {"summary": "Against measurements on dense films and bulk glasses of oxides and oxynitrides, this method's mean error, and its root-mean-square error in a change, were: density 1% low and 5% (45 cases); Young's modulus 18% low and 21% (29 cases); index 1% high and 3% (34 cases); dielectric constant κ 3% low and 37% (76 cases); Tauc gap 13% low and 23% (31 cases, and 1 with no value). Over amorphous materials of all sorts, they were 1% high and 2% for 50 bond lengths, and 1% high and 13% for 53 coordination numbers. No formation energy or thermal conductivity was compared.", "properties": {"density": {"bar": "met", "least_change_taken_as_resolved": "12%"}, "Young's modulus": {"bar": "missed, with an error in a change of 21% (23% among films), against a bar of 11% and 64% for predicting no change", "least_change_taken_as_resolved": "26%"}, "refractive index": {"bar": "missed, with an error in a change of 4.1% among films, against a bar of 3.5% and 19% for predicting no change", "least_change_taken_as_resolved": "7%"}, "dielectric constant κ": {"bar": "missed, with an error in a change of 37% (45% among films), against a bar of 15% and 90% for predicting no change", "least_change_taken_as_resolved": "57%"}, "mean bond length": {"bar": "missed, with an error in a change of 2.7% among films, against a bar of 2% and 22% for predicting no change", "least_change_taken_as_resolved": "4%"}, "mean coordination number": {"bar": "missed, with an error in a change of 13% (15% among films), against a bar of 10% and 69% for predicting no change", "least_change_taken_as_resolved": "17%"}}}, "atoms_in_the_cell": {"Ga": 16, "In": 16, "O": 59, "Zn": 11}, "density_g_per_cm3": 6.007, "youngs_modulus_gpa": 108.549, "mean_coordination": 4.814, "mean_bond_length_angstrom": 2.024, "formation_energy_ev_per_atom": -1.826, "bulk_modulus_gpa": 103.529, "shear_modulus_gpa": 40.954, "failures": [], "structure_from_the_learned_potential": {"cubic_cell_side_angstrom": 10.872, "positions_angstrom": {"Ga": [[5.076, 1.269, 5.61], [5.353, 6.037, 0.565], [8.52, 6.358, 9.354], [3.071, 1.16, 8.3], [6.497, 0.222, 7.823], [7.848, 4.099, 0.121], [4.421, 6.697, 3.678], [0.808, 0.372, 2.913], [6.183, 8.211, 9.451], [5.363, 3.898, 4.024], [8.45, 10.587, 2.352], [1.218, 3.586, 8.67], [1.544, 8.548, 1.532], [3.116, 4.301, 2.349], [8.135, 2.677, 2.824], [1.241, 9.311, 9.227]], "In": [[10.072, 8.337, 3.998], [9.425, 9.247, 10.723], [10.54, 2.762, 5.254], [9.134, 8.748, 7.459], [3.634, 9.45, 4.175], [6.737, 8.467, 4.963], [4.912, 3.442, 9.336], [10.297, 5.574, 6.63], [3.016, 6.582, 9.23], [2.214, 7.469, 6.163], [5.639, 6.187, 7.133], [0.613, 6.029, 0.365], [6.852, 0.959, 10.804], [8.512, 0.377, 5.469], [7.843, 3.141, 7.597], [2.915, 4.06, 6.121]], "O": [[4.334, 5.719, 2.112], [9.762, 6.866, 8.059], [2.185, 9.925, 2.604], [8.117, 8.455, 9.348], [10.245, 10.051, 2.733], [2.797, 7.423, 4.082], [1.013, 1.187, 4.553], [2.272, 7.342, 0.299], [1.284, 5.242, 9.412], [3.377, 5.896, 7.016], [6.38, 3.016, 10.86], [4.258, 5.193, 10.226], [2.446, 9.531, 5.957], [9.54, 6.766, 0.11], [10.123, 9.634, 5.752], [5.366, 8.261, 3.237], [0.801, 3.988, 6.785], [1.649, 7.844, 8.204], [7.166, 1.205, 2.216], [0.42, 7.313, 2.417], [9.083, 3.303, 1.309], [2.858, 10.196, 9.101], [4.491, 2.958, 5.367], [7.422, 6.919, 6.18], [4.478, 3.069, 2.574], [0.61, 9.387, 0.129], [2.581, 4.667, 4.12], [7.853, 9.916, 4.012], [6.809, 1.468, 6.203], [5.933, 4.085, 7.636], [8.891, 0.366, 0.438], [5.251, 10.768, 1.062], [7.964, 8.953, 1.426], [5.978, 10.131, 9.386], [4.151, 1.566, 9.768], [10.576, 4.353, 3.895], [4.576, 0.446, 7.214], [10.418, 9.972, 8.702], [7.114, 5.598, 0.956], [8.465, 7.027, 3.647], [2.986, 3.163, 8.1], [4.629, 7.815, 8.4], [8.803, 4.29, 6.088], [8.629, 4.433, 9.349], [0.665, 1.688, 1.684], [7.457, 1.447, 8.821], [4.842, 8.495, 5.788], [0.33, 6.907, 5.326], [0.119, 2.41, 9.511], [4.733, 0.33, 4.108], [7.16, 3.928, 3.7], [9.516, 1.704, 6.804], [6.693, 6.413, 9.049], [9.209, 1.687, 3.921], [1.48, 1.047, 7.413], [1.506, 4.542, 1.53], [7.448, 9.825, 6.799], [5.367, 5.597, 4.804], [5.386, 7.845, 0.229]], "Zn": [[7.86, 5.494, 4.757], [5.099, 1.239, 2.441], [4.213, 10.54, 10.381], [10.576, 1.007, 8.261], [5.984, 9.03, 1.599], [0.976, 10.738, 5.969], [3.99, 9.359, 7.362], [1.035, 5.851, 3.688], [0.152, 3.381, 2.345], [10.242, 1.779, 0.268], [8.309, 6.94, 1.733]]}}, "structure_relaxed_by_dft": {"cubic_cell_side_angstrom": 10.846, "positions_angstrom": {"Ga": [[5.072, 1.29, 5.599], [5.356, 6.008, 0.546], [8.477, 6.343, 9.352], [3.053, 1.153, 8.293], [6.472, 0.235, 7.812], [7.848, 4.076, 0.105], [4.406, 6.677, 3.686], [0.832, 0.376, 2.909], [6.144, 8.201, 9.449], [5.363, 3.918, 3.989], [8.447, 10.573, 2.345], [1.215, 3.558, 8.639], [1.539, 8.521, 1.526], [3.117, 4.285, 2.299], [8.129, 2.678, 2.803], [1.212, 9.291, 9.179]], "In": [[10.058, 8.31, 3.996], [9.388, 9.212, 10.683], [10.514, 2.774, 5.23], [9.044, 8.677, 7.406], [3.638, 9.427, 4.161], [6.734, 8.427, 4.934], [4.896, 3.433, 9.306], [10.308, 5.572, 6.7], [2.999, 6.558, 9.204], [2.211, 7.458, 6.14], [5.631, 6.2, 7.11], [0.6, 6.008, 0.348], [6.823, 0.948, 10.777], [8.486, 0.383, 5.453], [7.821, 3.142, 7.561], [2.907, 4.056, 6.092]], "O": [[4.367, 5.687, 2.123], [9.771, 6.866, 8.109], [2.202, 9.901, 2.596], [8.057, 8.433, 9.318], [10.241, 10.021, 2.734], [2.773, 7.415, 4.057], [1.032, 1.203, 4.551], [2.273, 7.301, 0.306], [1.249, 5.234, 9.356], [3.367, 5.882, 6.994], [6.362, 3.008, 10.829], [4.212, 5.157, 10.222], [2.458, 9.525, 5.935], [9.51, 6.763, 0.123], [10.085, 9.605, 5.735], [5.348, 8.249, 3.243], [0.808, 3.966, 6.751], [1.643, 7.823, 8.166], [7.149, 1.21, 2.194], [0.397, 7.285, 2.418], [9.094, 3.288, 1.287], [2.839, 10.169, 9.082], [4.472, 2.968, 5.324], [7.484, 6.967, 6.242], [4.479, 3.051, 2.546], [0.599, 9.352, 0.118], [2.595, 4.672, 4.086], [7.809, 9.917, 3.996], [6.805, 1.51, 6.186], [5.918, 4.092, 7.607], [8.872, 0.355, 0.428], [5.222, 10.732, 1.078], [7.952, 8.927, 1.423], [5.943, 10.13, 9.382], [4.118, 1.57, 9.782], [10.54, 4.341, 3.849], [4.563, 0.459, 7.202], [10.344, 9.923, 8.664], [7.118, 5.572, 0.962], [8.406, 7.043, 3.671], [2.989, 3.15, 8.067], [4.6, 7.802, 8.398], [8.817, 4.301, 6.088], [8.625, 4.417, 9.299], [0.711, 1.669, 1.646], [7.448, 1.458, 8.806], [4.838, 8.401, 5.796], [0.318, 6.884, 5.326], [0.091, 2.402, 9.478], [4.749, 0.313, 4.112], [7.168, 3.923, 3.704], [9.487, 1.716, 6.771], [6.638, 6.367, 9.073], [9.209, 1.671, 3.89], [1.447, 1.034, 7.422], [1.513, 4.507, 1.465], [7.403, 9.823, 6.769], [5.409, 5.611, 4.819], [5.347, 7.828, 0.25]], "Zn": [[7.901, 5.481, 4.768], [5.085, 1.233, 2.441], [4.159, 10.515, 10.393], [10.495, 0.984, 8.243], [5.976, 9.009, 1.61], [0.963, 10.712, 5.965], [3.988, 9.343, 7.35], [1.025, 5.833, 3.687], [0.165, 3.365, 2.303], [10.233, 1.738, 0.257], [8.293, 6.922, 1.75]]}}, "run_times": ["melt and quench on the learned potential PET-MAD-S 1.6 (with VASP's single points, to correct its pressure), 6 runs (97 to 102 atoms): 3,162 to 14,336 s each on 16 vCPUs (AMD EPYC, Intel Xeon).", "r²SCAN+rVV10 relaxation in VASP, 6 runs (97 to 102 atoms): 792 to 10,390 s each on 16 vCPUs (AMD EPYC, Intel Xeon).", "r²SCAN response to a field in VASP, 4 runs (97 to 102 atoms): 1,806 to 3,178 s each on 16 vCPUs (AMD EPYC).", "r²SCAN+rVV10 force constants in VASP, 4 runs (97 to 102 atoms): 1,868 to 2,591 s each on 16 vCPUs (AMD EPYC).", "r²SCAN+rVV10 elastic constants in VASP, 6 runs (97 to 102 atoms): 2,675 to 3,750 s each on 16 vCPUs (AMD EPYC, Intel Xeon).", "HSE06 levels in VASP, 4 runs (97 to 102 atoms): 431 to 565 s each on 16 vCPUs (AMD EPYC, Intel Xeon).", "r²SCAN optical spectrum in VASP, 4 runs (97 to 102 atoms): 1,862 to 3,178 s each on 16 vCPUs (AMD EPYC, Intel Xeon)."]}